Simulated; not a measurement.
{"formula": "Rb2LiGaSb2", "space_group": "Ibam", "property": "effective masses", "method": {"name": "r²SCAN+rVV10 without spin–orbit coupling or phonons, as the bare bands' conductivity masses, averaged over each edge's carriers at 300 K", "program": "The DFT code and BoltzTraP2 26.3.1", "known_error": "In our tests against HSE06 with spin–orbit coupling, r²SCAN's mean masses were 8% off for the electrons of 12 semiconductors and 13% off for the holes of nine, which were mostly too light."}, "notes": ["A carrier's mass is the harmonic mean over directions.", "The distance to the next band is the least at one k-point, among the states within 0.1 eV of the edge.", "Spin–orbit coupling on its heavy atoms can change the masses markedly.", "Coordinates of k are in the reciprocal axes of the conventional cell.", "The remaining notes are on the crystal's structure and ground state.", "Without spin–orbit coupling, a narrow gap in r²SCAN+rVV10 of a compound of Sb, Te, Hg or Tl can be too wide as well as too narrow.", "With spin–orbit coupling a gap in r²SCAN+rVV10 is usually too narrow, so it needn't be nearer the real one than the gap without."], "values": {"electron_mass_mₑ": 0.75, "electron_masses_by_direction_mₑ": {"along c": 0.48, "along a": 0.54, "along b": 26}, "electron_density_of_states_mass_mₑ": 2.5, "effective_density_of_conduction_states_at_300_K_per_cm3": 9.7e+19, "conduction_bottom_at": "Γ", "distance_to_the_next_conduction_band_eV": 0.0, "hole_mass_mₑ": 0.67, "hole_masses_by_direction_mₑ": {"along a": 0.35, "along c": 0.68, "along b": 10}, "hole_density_of_states_mass_mₑ": 1.1, "effective_density_of_valence_states_at_300_K_per_cm3": 3.1e+19, "valence_top_at": "zone-boundary point k = (0, 1, 0)", "distance_to_the_next_valence_band_eV": 0.13}, "structure": {"cell": {"a": 6.837, "b": 16.216, "c": 6.882}, "sites": [["Rb", "8j", 0.2354, 0.1696, 0], ["Li", "4a", 0, 0, 0.25], ["Ga", "4b", 0.5, 0, 0.25], ["Sb", "8j", 0.2253, 0.409, 0]], "relaxed_in": "r²SCAN+rVV10", "starting_structure": "a calculated one from the Alexandria database"}, "ground_state": {"method": "r²SCAN+rVV10", "program": "dft", "energy_above_hull_meV_per_atom": 0, "magnetic_order": "none"}, "run_times": {"this_property": ["r²SCAN+rVV10 single point with band energies, 6 runs (12 atoms, 64 k-points): from 11 s (bands at 258 k-points) to 32 s (bands at 198 k-points) on 16 vCPUs, summing to 1.9 min.", "BoltzTraP2, band interpolation and Boltzmann transport (12 atoms, 5 bands, 723 irreducible k-points): 14 s on 4 vCPUs (AMD EPYC).", "Together these used 32 vCPU-minutes."]}}